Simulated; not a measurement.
{"formula": "EuBO3", "space_group": "P-1", "property": "electronic permittivity and Born charges", "method": {"name": "HSE06 perturbation theory, with the ions held, on the structure from r²SCAN, in its magnetic order", "program": "dft", "known_error": "In our tests of HSE06 on 15 magnetic insulators, beside four in which it gave no value or didn't finish, the electronic permittivity was typically 6% from the measured one, and no crystal's mean error was much over 10%, except in two compounds of Eu, whose values were 20 and 51% too high."}, "notes": ["The indices and the reflectance, at normal incidence, hold well below the gap and above the vibrations, and the polarisability is by Clausius and Mossotti's relation. A single permittivity is a mean over directions, and the single index and the reflectance follow from the mean electronic permittivity. The principal indices are listed lowest first, and the birefringence is their spread.", "Tensors have x along a and y in the plane of a and b, and a Born tensor is that of the atom at its site's listed position, with a row for each direction of the field. An element's sites are numbered in the structure's order.", "The structure's stability wasn't tested in HSE06.", "The remaining notes are on the crystal's structure and ground state.", "A real form can lie above another if it is made at high pressure or temperature. DFT can also misrank two forms, as r²SCAN puts rutile above anatase, and hcp Co above bcc.", "r²SCAN puts Eu's filled 4f levels too high, which narrows the gap of a compound of divalent Eu or closes it, and its volume can be 5% too small. It also binds trivalent Eu too weakly, by about 0.6 eV for each Eu atom beyond its usual error, in our test against measurement.", "Beside the open 4f shell of trivalent Ce, Eu or Yb, the gap in r²SCAN usually opens at the 4f levels, and was 4 to 8 times too narrow in our tests on five oxides.", "r²SCAN can choose the wrong magnetic order, or give one to a crystal that really has none."], "caution": "Some of these results are doubtful; see the notes after them.", "values": {"electronic_permittivity": 3.44, "refractive_index": 1.85, "principal_refractive_indices": [1.774, 1.882, 1.905], "birefringence": 0.131, "reflectance_below_the_gap": 0.09, "electronic_polarisability_Å3_per_formula_unit": 6.34, "electronic_permittivity_tensor": [[3.48, -0.1, -0.19], [-0.1, 3.45, -0.13], [-0.19, -0.13, 3.38]], "born_charges_e": [{"site": "Eu1", "mean": 4.0, "tensor": [[3.95, -0.08, -0.21], [-0.13, 4.21, -0.07], [-0.09, -0.05, 3.84]]}, {"site": "Eu2", "mean": 3.97, "tensor": [[4.0, 0.11, -0.15], [0.18, 3.84, -0.19], [-0.2, -0.24, 4.06]]}, {"site": "B1", "mean": 2.26, "tensor": [[2.49, -0.66, -0.83], [-0.58, 2.75, -0.45], [-0.91, -0.49, 1.55]]}, {"site": "B2", "mean": 2.23, "tensor": [[2.47, -0.74, -0.74], [-0.79, 1.55, -0.53], [-0.77, -0.56, 2.68]]}, {"site": "O1", "mean": -2.09, "tensor": [[-1.98, 0.44, -0.03], [0.37, -3.24, -0.05], [-0.02, -0.04, -1.04]]}, {"site": "O2", "mean": -2.08, "tensor": [[-1.92, 0.19, 0.41], [0.14, -2.17, 0.48], [0.49, 0.49, -2.14]]}, {"site": "O3", "mean": -2.09, "tensor": [[-2.67, 0.12, 0.47], [0.15, -1.63, 0.14], [0.39, 0.09, -1.95]]}, {"site": "O4", "mean": -2.09, "tensor": [[-2.08, 0.28, 0.22], [0.26, -2.05, 0.29], [0.21, 0.32, -2.14]]}, {"site": "O5", "mean": -2.06, "tensor": [[-2.44, 0.43, 0.21], [0.45, -2.04, -0.04], [0.28, -0.06, -1.69]]}, {"site": "O6", "mean": -2.06, "tensor": [[-1.81, -0.08, 0.64], [-0.05, -1.21, 0.43], [0.62, 0.53, -3.16]]}]}, "structure": {"cell": {"a": 6.257, "b": 6.471, "c": 6.483, "alpha": 92.96, "beta": 106.98, "gamma": 107.3}, "sites": [["Eu", "2i", 0.0462, 0.3363, 0.2664], ["Eu", "2i", 0.4427, 0.2223, 0.8142], ["B", "2i", 0.0198, 0.7797, 0.2405], ["B", "2i", 0.4882, 0.266, 0.2769], ["O", "2i", 0.0365, 0.0338, 0.7752], ["O", "2i", 0.0892, 0.369, 0.6441], ["O", "2i", 0.1493, 0.7124, 0.1286], ["O", "2i", 0.3774, 0.3829, 0.1311], ["O", "2i", 0.3786, 0.8378, 0.7975], ["O", "2i", 0.4465, 0.2537, 0.469]], "relaxed_in": "r²SCAN", "starting_structure": "a measured one from the Crystallography Open Database"}, "ground_state": {"method": "r²SCAN", "program": "dft", "energy_above_hull_meV_per_atom": 35, "magnetic_order": "ferromagnetic"}, "notes_on_the_results": {"notes": ["Where the gap without exact exchange is narrow or closed, as it is here, HSE06's electronic permittivity can be far off.", "The remaining notes are on the crystal's structure and ground state.", "The crystal lies 35 meV per atom above another structure of this formula, one built by analogy with a form of GdBO₃, in space group C2/c.", "Its Eu has a moment of about 6 μB, which marks it as trivalent, or nearly so. The real trivalent ion has no moment in its ground state, since its orbital moment, which is left out here, cancels its spin. r²SCAN also puts its one empty majority-spin 4f level at or just above the Fermi level, which closes any real gap or makes it far too narrow."]}, "run_times": {"this_property": ["HSE06 single point (20 atoms, 36 k-points, spin-polarised): 88 s on 16 vCPUs (Intel Xeon).", "HSE06 DFPT permittivity and Born charges with their ground state (20 atoms, 36 k-points, further k-points of its own for the field's response, spin-polarised): 6.0 min on 32 vCPUs (AMD EPYC).", "Together these used 3.6 vCPU-hours."]}}